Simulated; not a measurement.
{"formula": "ThC", "space_group": "Fm-3m", "property": "relaxed structure and ground state", "method": {"name": "r²SCANh", "program": "dft", "in_general": "The crystal is relaxed with density functional theory in a plane-wave PAW code, using r²SCANh, a hybrid of r²SCAN with a tenth of exact exchange, with spin. DFT starts from a learned potential's guess (PET-MAD or PET-OMat) where that lies near the starting structure, and from the starting structure too where the guess goes far. A few collinear magnetic orders are tried wherever a moment survives, and the relaxation keeps the starting symmetry unless such an order lowers it. All this is at 0 K, for perfectly ordered crystals, without zero-point energy, spin–orbit coupling, a Hubbard U or long-range dispersion forces. Here r²SCAN relaxes each crystal first and searches its magnetic orders. r²SCANh then relaxes it again on a coarser k-mesh, and its energy is corrected to the usual mesh by the change that r²SCAN shows between the two. That leaves an error of about 2 meV per atom in an insulator, and up to 20 in a metal. Where both functionals give a crystal no moments and a gap of over 0.15 eV, and r²SCAN shows that the coarser mesh displaces its structure, that is corrected in the same way."}, "notes": ["Thorium has no stable isotope, so this crystal is radioactive.", "r²SCANh began from r²SCAN's result, and ran on a coarser k-mesh. Its energy is corrected to the usual mesh by the change that r²SCAN shows between the two, which in a metal leaves it uncertain by 5 to 20 meV per atom."], "values": {"volume_Å3_per_atom": 19.34, "density_g_per_cm3": 10.48, "formation_energy_eV_per_atom": -0.44, "band_gap_eV": 0.0, "magnetic_order": "none"}, "structure": {"cell": {"a": 5.368}, "sites": [["Th", "4a", 0, 0, 0], ["C", "4b", 0.5, 0.5, 0.5]], "relaxed_in": "r²SCANh", "starting_structure": "a calculated one from the Materials Project", "before_relaxation": {"space_group": "Fm-3m", "cell": {"a": 5.363}, "sites": [["Th", "4a", 0, 0, 0], ["C", "4b", 0.5, 0.5, 0.5]]}}, "notes_on_the_results": {"notes": ["Relaxed ThC: space group Fm-3m, 2 atoms in the primitive cell, 19.34 Å³ per atom, 10.48 g/cm³", "Neighbours: Th has 6 C at 2.68 Å and 12 Th at 3.80 Å [ThC₆ octahedron]. C has 6 Th at 2.68 Å.", "Formation energy: −0.440 eV per atom, from fcc Th (space group Fm-3m) and graphite (space group P6_3/mmc).", "Magnetism: no moments. No lower state with moments came from a search in r²SCAN.", "r²SCAN had relaxed the crystal to 19.29 Å³ per atom.", "Band gap (r²SCANh): none, so it is a metal."]}, "run_times": {"this_calculation": ["r²SCAN single point, 6 runs (2 atoms): from 3 s (11×11×11 k-mesh, light settings) to 5 s (11×11×11 k-mesh, spin-polarised, light settings) on 4 vCPUs (AMD EPYC), summing to 23 s.", "r²SCAN relaxation, 2 runs (2 atoms, 4 steps): 5 s (14×14×14 k-mesh) and 7 s (5,488 k-points) on 4 vCPUs (AMD EPYC).", "r²SCANh relaxation (2 atoms, 11×11×11 k-mesh, 4 steps): 94 s on 16 vCPUs (AMD EPYC).", "Together these used 27 vCPU-minutes."]}}